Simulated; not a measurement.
{"material": "Cd(0001) on B-ended W₂B(001) (CuAl₂ structure)", "family": "metal films on borides", "design": {"metal": "Cd(0001)", "substrate": "W2B(001):B"}, "interface": "Cd(0001) on B-ended W₂B(001) (CuAl₂ structure)", "metal_structure": "hcp", "model": "A clean film on a clean face, at 0 K. It is strained to a common cell with at least six of its atoms to a layer, and never to a smaller one or a multiple of that, even where the two lattices match, so it usually meets the face at many different sites. The work of adhesion is the work to part them, or twice the metal's surface energy if that is less. The contact angle follows from it by the Young–Dupré equation.", "method": "r²SCAN+rVV10 with PAW at 450 eV, in the DFT code. The learned potential PET-MAD searched for the face's reconstruction and the film's placing, and DFT relaxed the lowest that it found, with the ceramic's lower half held and the film's outer layers rigid. There is no dipole correction. The metal's surface energy is for the film's own strain, by r²SCAN+rVV10, with its own PAW datasets and a smooth cutoff centred on 390 eV. The crystal was strained in the plane as the film is, and its planes' spacing was relaxed. A slab of eight such planes, with one cell in the plane and so no room to reconstruct, was relaxed along its normal, and counted from that crystal. Left free, its planes had moved sideways by under 0.5 Å. With no strain that method gives 0.46 J/m², against 0.46 at 450 eV in the DFT code. Each material's crystal, the ceramic's surface energy and an insulator's band edges were calculated once beforehand, and aren't among this design's timed runs. The crystals and edges are from the DFT code, and a surface energy whose method isn't given above is from the DFT code.", "check_against_measurements": {"summary": "The work of adhesion was compared with published wetting, mostly read at second hand (Samsonov 1973, Passerone 2006 and 2007, and others). Nearly all is of liquid drops, whose works were divided by 0.78, the median ratio of the liquids' measured tensions to the calculated surface energies. On 18 pairs, changes were 1.21 J/m² off, against 1.36 for predicting none. All 18 were calculated to wet fully, though 13 were measured at over 90°, perhaps on oxidised faces. Each value is then twice the metal's surface energy, whatever the substrate. With one disputed pair, Cu on TiB₂, the method is no better than predicting no change. The height is unchecked. Those pairs are all on TiB₂, ZrB₂ and HfB₂, so the other borides are unchecked, as are films of Sb, Bi and compounds.", "properties": {"work of adhesion": {"bar": "missed, with an error in a change of 1.21 J/m² where at most 0.45 was allowed, and 55% of signs right where 80% were needed", "least_change_taken_as_resolved": "1.3 J/m²"}}}, "warnings": ["This face's ending names its highest atoms, or an ionic crystal's highest cation, which needn't make up its whole outer plane."], "caution": "Some of these results are doubtful; see the notes after them.", "work_of_adhesion_J_per_m2": 1.03, "work_to_part_J_per_m2": 1.86, "work_to_part_before_sides_relax_J_per_m2": 2.16, "work_to_part_by_PET_MAD_J_per_m2": 1.41, "given_back_as_sides_relax_J_per_m2": {"film": 0.26, "ceramic": 0.04}, "contact_angle_degrees": 0, "metal_surface_energy_J_per_m2": 0.51, "ceramic_surface_energy_mean_of_both_faces_J_per_m2": 3.58, "first_layer_above_highest_ceramic_atom_angstrom": 1.83, "first_layer_to_nearest_ceramic_atom": {"Cd–W": {"least_angstrom": 2.84, "mean_angstrom": 2.91, "film_atoms": 15, "film_atoms_near_the_least": 15, "near_means_within_angstrom": 0.35}, "Cd–B": {"least_angstrom": 2.46, "mean_angstrom": 2.64, "film_atoms": 15, "film_atoms_near_the_least": 14, "near_means_within_angstrom": 0.35}}, "in_the_top_angstrom_of_a_cell_of_the_bare_face": "2 B and 4 W", "area_angstrom2": 123.2, "film_principal_strains": [0.0577, 0.0177], "angle_as_laid_between_film_shortest_in_plane_bond_and_face_shortest_repeat_degrees": 14.0, "k_mesh": [3, 3, 1], "crystals": ["W₂B is indexed in I4/mcm, with a = 5.551 Å, c = 4.748 Å, as DFT relaxed it. It started from the Crystallography Open Database's entry 1511333, which PET-MAD relaxed first."], "structure_relaxed_by_PET_MAD": {"cell_angstrom": [[11.102, 0.0, 0.0], [0.0, 11.102, 0.0], [0.0, 0.0, 28.686]], "elements": ["W", "W", "W", "W", "W", "W", "W", "W", "W", "W", "W", "W", "W", "W", "W", "W", "B", "B", "B", "B", "B", "B", "B", "B", "W", "W", "W", "W", "W", "W", "W", "W", "W", "W", "W", "W", "W", "W", "W", "W", "B", "B", "B", "B", "B", "B", "B", "B", "W", "W", "W", "W", "W", "W", "W", "W", "W", "W", "W", "W", "W", "W", "W", "W", "B", "B", "B", "B", "B", "B", "B", "B", "W", "W", "W", "W", "W", "W", "W", "W", "W", "W", "W", "W", "W", "W", "W", "W", "B", "B", "B", "B", "B", "B", "B", "B", "Cd", "Cd", "Cd", "Cd", "Cd", "Cd", "Cd", "Cd", "Cd", "Cd", "Cd", "Cd", "Cd", "Cd", "Cd", "Cd", "Cd", "Cd", "Cd", "Cd", "Cd", "Cd", "Cd", "Cd", "Cd", "Cd", "Cd", "Cd", "Cd", "Cd", "Cd", "Cd", "Cd", "Cd", "Cd", "Cd", "Cd", "Cd", "Cd", "Cd", "Cd", "Cd", "Cd", "Cd", "Cd", "Cd", "Cd", "Cd", "Cd", "Cd", "Cd", "Cd", "Cd", "Cd", "Cd", "Cd", "Cd", "Cd", "Cd", "Cd"], "positions_angstrom": [[4.522, 1.905, 5.502], [4.522, 7.456, 5.502], [10.073, 1.905, 5.502], [10.073, 7.456, 5.502], [1.036, 3.651, 5.5], [1.036, 9.202, 5.5], [6.587, 3.651, 5.5], [6.587, 9.202, 5.5], [1.902, 1.037, 5.5], [1.902, 6.588, 5.5], [7.453, 1.037, 5.5], [7.453, 6.588, 5.5], [3.643, 4.522, 5.502], [3.643, 10.073, 5.502], [9.194, 4.522, 5.502], [9.194, 10.073, 5.502], [2.777, 2.777, 6.728], [2.777, 8.328, 6.728], [8.328, 2.777, 6.728], [8.328, 8.328, 6.728], [0.0, 0.002, 6.361], [0.0, 5.552, 6.361], [5.551, 0.002, 6.361], [5.551, 5.552, 6.361], [1.798, 4.615, 7.799], [1.798, 10.165, 7.799], [7.349, 4.615, 7.799], [7.349, 10.165, 7.799], [3.756, 0.938, 7.797], [3.756, 6.488, 7.797], [9.306, 0.938, 7.797], [9.306, 6.488, 7.797], [4.614, 3.754, 7.798], [4.614, 9.304, 7.798], [10.165, 3.754, 7.798], [10.165, 9.304, 7.798], [0.937, 1.797, 7.798], [0.937, 7.348, 7.798], [6.488, 1.797, 7.798], [6.488, 7.348, 7.798], [0.0, 0.0, 9.002], [0.0, 5.551, 9.002], [5.551, 0.0, 9.002], [5.551, 5.551, 9.002], [2.775, 2.775, 9.002], [2.775, 8.326, 9.002], [8.326, 2.775, 9.002], [8.326, 8.326, 9.002], [4.603, 1.839, 10.202], [4.606, 7.39, 10.207], [10.15, 1.844, 10.206], [10.157, 7.394, 10.196], [0.94, 3.716, 10.203], [0.945, 9.264, 10.199], [6.492, 3.71, 10.197], [6.497, 9.261, 10.206], [1.838, 0.949, 10.198], [1.84, 6.497, 10.202], [7.392, 0.948, 10.204], [7.388, 6.501, 10.204], [3.71, 4.608, 10.205], [3.713, 10.158, 10.203], [9.259, 4.613, 10.199], [9.263, 10.162, 10.205], [2.771, 2.78, 11.39], [2.777, 8.325, 11.39], [8.321, 2.776, 11.396], [8.326, 8.331, 11.39], [-0.002, 0.006, 11.374], [0.003, 5.557, 11.38], [5.555, -0.001, 11.373], [5.548, 5.552, 11.376], [1.84, 4.627, 12.574], [1.848, 10.18, 12.557], [7.388, 4.621, 12.56], [7.398, 10.171, 12.579], [3.7, 0.93, 12.558], [3.71, 6.482, 12.578], [9.253, 0.938, 12.58], [9.257, 6.486, 12.555], [4.616, 3.701, 12.57], [4.631, 9.249, 12.56], [10.155, 3.724, 12.561], [10.18, 9.263, 12.565], [0.919, 1.859, 12.559], [0.932, 7.403, 12.563], [6.476, 1.842, 12.567], [6.495, 7.384, 12.597], [0.006, 0.013, 13.293], [-0.02, 5.554, 13.315], [5.542, -0.007, 13.286], [5.546, 5.534, 13.293], [2.762, 2.771, 13.299], [2.781, 8.336, 13.292], [8.32, 2.799, 13.316], [8.346, 8.332, 13.296], [12.784, 12.142, 15.203], [14.808, 15.545, 15.248], [13.077, 17.653, 15.159], [12.133, 20.371, 15.177], [17.761, 14.719, 15.213], [15.842, 18.353, 15.221], [14.857, 21.238, 15.205], [15.685, 12.865, 15.188], [20.988, 13.2, 15.202], [18.783, 17.303, 15.162], [17.764, 20.243, 15.216], [18.411, 11.904, 15.189], [22.952, 15.024, 15.168], [21.367, 18.325, 15.196], [20.565, 21.313, 15.229], [13.664, 11.628, 17.876], [15.84, 14.013, 17.841], [15.003, 16.943, 17.821], [14.078, 19.766, 17.678], [18.862, 13.16, 17.8], [18.037, 16.065, 17.785], [17.165, 19.017, 17.849], [16.523, 22.087, 17.636], [21.823, 12.234, 17.79], [21.011, 15.241, 17.507], [20.094, 18.178, 17.776], [19.301, 21.182, 17.837], [12.916, 14.566, 17.81], [11.928, 17.464, 17.812], [22.195, 20.416, 17.85], [12.32, 12.839, 20.4], [14.54, 15.059, 20.4], [13.8, 18.019, 20.4], [13.06, 20.98, 20.4], [17.5, 14.319, 20.4], [16.76, 17.279, 20.4], [16.02, 20.24, 20.4], [15.28, 12.098, 20.4], [20.461, 13.579, 20.4], [19.721, 16.539, 20.4], [18.98, 19.5, 20.4], [18.24, 11.358, 20.4], [22.681, 15.799, 20.4], [21.941, 18.76, 20.4], [21.201, 21.72, 20.4], [13.553, 11.605, 23.186], [15.773, 13.825, 23.186], [15.033, 16.786, 23.186], [14.293, 19.746, 23.186], [18.734, 13.085, 23.186], [17.994, 16.046, 23.186], [17.254, 19.006, 23.186], [16.514, 21.967, 23.186], [21.694, 12.345, 23.186], [20.954, 15.306, 23.186], [20.214, 18.266, 23.186], [19.474, 21.226, 23.186], [12.813, 14.566, 23.186], [12.073, 17.526, 23.186], [22.434, 20.486, 23.186]]}, "structure_relaxed_by_DFT": {"cell_angstrom": [[11.102, 0.0, 0.0], [0.0, 11.102, 0.0], [0.0, 0.0, 28.686]], "elements": ["W", "W", "W", "W", "W", "W", "W", "W", "W", "W", "W", "W", "W", "W", "W", "W", "B", "B", "B", "B", "B", "B", "B", "B", "W", "W", "W", "W", "W", "W", "W", "W", "W", "W", "W", "W", "W", "W", "W", "W", "B", "B", "B", "B", "B", "B", "B", "B", "W", "W", "W", "W", "W", "W", "W", "W", "W", "W", "W", "W", "W", "W", "W", "W", "B", "B", "B", "B", "B", "B", "B", "B", "W", "W", "W", "W", "W", "W", "W", "W", "W", "W", "W", "W", "W", "W", "W", "W", "B", "B", "B", "B", "B", "B", "B", "B", "Cd", "Cd", "Cd", "Cd", "Cd", "Cd", "Cd", "Cd", "Cd", "Cd", "Cd", "Cd", "Cd", "Cd", "Cd", "Cd", "Cd", "Cd", "Cd", "Cd", "Cd", "Cd", "Cd", "Cd", "Cd", "Cd", "Cd", "Cd", "Cd", "Cd", "Cd", "Cd", "Cd", "Cd", "Cd", "Cd", "Cd", "Cd", "Cd", "Cd", "Cd", "Cd", "Cd", "Cd", "Cd", "Cd", "Cd", "Cd", "Cd", "Cd", "Cd", "Cd", "Cd", "Cd", "Cd", "Cd", "Cd", "Cd", "Cd", "Cd"], "positions_angstrom": [[4.522, 1.905, 5.502], [4.522, 7.456, 5.502], [10.073, 1.905, 5.502], [10.073, 7.456, 5.502], [1.036, 3.651, 5.5], [1.036, 9.202, 5.5], [6.587, 3.651, 5.5], [6.587, 9.202, 5.5], [1.902, 1.037, 5.5], [1.902, 6.588, 5.5], [7.453, 1.037, 5.5], [7.453, 6.588, 5.5], [3.643, 4.522, 5.502], [3.643, 10.073, 5.502], [9.194, 4.522, 5.502], [9.194, 10.073, 5.502], [2.777, 2.777, 6.728], [2.777, 8.328, 6.728], [8.328, 2.777, 6.728], [8.328, 8.328, 6.728], [0.0, 0.002, 6.361], [0.0, 5.552, 6.361], [5.551, 0.002, 6.361], [5.551, 5.552, 6.361], [1.798, 4.615, 7.799], [1.798, 10.165, 7.799], [7.349, 4.615, 7.799], [7.349, 10.165, 7.799], [3.756, 0.938, 7.797], [3.756, 6.488, 7.797], [9.306, 0.938, 7.797], [9.306, 6.488, 7.797], [4.614, 3.754, 7.798], [4.614, 9.304, 7.798], [10.165, 3.754, 7.798], [10.165, 9.304, 7.798], [0.937, 1.797, 7.798], [0.937, 7.348, 7.798], [6.488, 1.797, 7.798], [6.488, 7.348, 7.798], [0.0, 0.0, 9.002], [0.0, 5.551, 9.002], [5.551, 0.0, 9.002], [5.551, 5.551, 9.002], [2.775, 2.775, 9.002], [2.775, 8.326, 9.002], [8.326, 2.775, 9.002], [8.326, 8.326, 9.002], [4.602, 1.83, 10.188], [4.599, 7.378, 10.192], [10.145, 1.83, 10.195], [10.151, 7.379, 10.189], [0.95, 3.728, 10.193], [0.952, 9.273, 10.188], [6.506, 3.723, 10.191], [6.506, 9.276, 10.195], [1.828, 0.954, 10.183], [1.828, 6.503, 10.195], [7.381, 0.954, 10.197], [7.376, 6.508, 10.193], [3.723, 4.598, 10.191], [3.724, 10.15, 10.185], [9.275, 4.598, 10.201], [9.276, 10.152, 10.192], [2.774, 2.777, 11.367], [2.782, 8.327, 11.376], [8.326, 2.775, 11.396], [8.326, 8.331, 11.378], [-0.0, 0.005, 11.358], [0.003, 5.553, 11.382], [5.554, -0.002, 11.363], [5.549, 5.553, 11.363], [1.843, 4.606, 12.556], [1.845, 10.171, 12.527], [7.383, 4.606, 12.552], [7.393, 10.158, 12.56], [3.71, 0.939, 12.53], [3.723, 6.493, 12.56], [9.273, 0.944, 12.565], [9.27, 6.498, 12.548], [4.601, 3.712, 12.553], [4.622, 9.257, 12.546], [10.14, 3.737, 12.582], [10.167, 9.275, 12.551], [0.929, 1.855, 12.533], [0.949, 7.396, 12.548], [6.487, 1.831, 12.552], [6.509, 7.374, 12.577], [0.02, 0.018, 13.335], [-0.008, 5.563, 13.335], [5.539, -0.011, 13.347], [5.549, 5.534, 13.33], [2.761, 2.76, 13.346], [2.79, 8.343, 13.347], [8.314, 2.79, 13.347], [8.349, 8.332, 13.337], [12.73, 12.192, 15.179], [14.778, 15.497, 15.228], [13.104, 17.656, 15.134], [12.175, 20.374, 15.14], [17.758, 14.709, 15.188], [15.856, 18.338, 15.184], [14.866, 21.241, 15.176], [15.675, 12.836, 15.154], [20.891, 13.287, 15.218], [18.78, 17.311, 15.112], [17.799, 20.224, 15.19], [18.395, 11.871, 15.16], [22.885, 15.098, 15.166], [21.381, 18.334, 15.162], [20.636, 21.367, 15.212], [13.669, 11.57, 17.79], [15.858, 14.017, 17.78], [15.007, 16.922, 17.774], [14.063, 19.714, 17.641], [18.847, 13.124, 17.761], [18.051, 16.048, 17.751], [17.157, 18.978, 17.783], [16.514, 22.071, 17.642], [21.828, 12.184, 17.727], [21.021, 15.195, 17.623], [20.082, 18.146, 17.726], [19.271, 21.146, 17.771], [12.936, 14.519, 17.75], [11.908, 17.437, 17.762], [22.149, 20.369, 17.775], [12.32, 12.832, 20.276], [14.541, 15.052, 20.276], [13.801, 18.012, 20.276], [13.06, 20.973, 20.276], [17.501, 14.312, 20.276], [16.761, 17.272, 20.276], [16.021, 20.233, 20.276], [15.281, 12.092, 20.276], [20.462, 13.572, 20.276], [19.722, 16.532, 20.276], [18.981, 19.493, 20.276], [18.241, 11.352, 20.276], [22.682, 15.792, 20.276], [21.942, 18.753, 20.276], [21.202, 21.713, 20.276], [13.554, 11.598, 23.062], [15.774, 13.819, 23.062], [15.034, 16.779, 23.062], [14.294, 19.74, 23.062], [18.735, 13.078, 23.062], [17.995, 16.039, 23.062], [17.254, 18.999, 23.062], [16.514, 21.96, 23.062], [21.695, 12.338, 23.062], [20.955, 15.299, 23.062], [20.215, 18.259, 23.062], [19.475, 21.22, 23.062], [12.814, 14.559, 23.062], [12.074, 17.519, 23.062], [22.435, 20.48, 23.062]]}, "work_of_adhesion_is_capped": "The calculated work to part is larger than the metal's own work of cohesion, so the work of adhesion is the latter. The work to part is the interface's, and a margin of under about 0.1 J/m² doesn't settle which would break first.", "notes_on_the_results": {"warnings": ["The first layer's atoms have moved sideways against one another by 0.9 Å in rms, so that layer has turned or rearranged under the rest of the film, and the results are for that structure. In PET-MAD this placing takes 1.41 J/m² to part, against a median of 1.39 for all 16.", "To fit the cell, the film's area is enlarged by over 5%. The metal's surface energy is that strained film's. The comparison with measurements used unstrained ones, so it doesn't test this one.", "The work to part, the contact angle and any cap on the work of adhesion are the strained film's too. A thick film or a drop would shed the strain, and its values would need a less strained cell."]}, "run_times": ["search of a film's placings with PET-MAD (156 atoms): 161 s on 16 vCPUs (AMD EPYC).", "r²SCAN+rVV10 relaxation of a slab, 5 runs (60 to 156 atoms): 70 to 2,598 s each on 16 vCPUs (AMD EPYC, Intel Xeon).", "r²SCAN+rVV10 relaxation of a metal's crystal and slab, 4 runs (2 to 8 atoms): 20 to 51 s each on 16 vCPUs (AMD EPYC, Intel Xeon)."]}